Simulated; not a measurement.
{"formula": "NiIrZn", "space_group": "I4mm", "property": "relaxed structure and formation energy", "method": {"name": "r²SCAN", "program": "dft", "known_error": "On magnetic metals in our tests, it missed measured formation enthalpies by 0.08 eV per atom and volumes by 2% on average. Its competing phases and elements may have used any of our builds. Put on one zero, their energies agreed within 0.13 meV per atom in nine of ten, but about one magnetic run in fifty ended in another state."}, "notes": ["A learned potential took the relaxation's first steps, and DFT finished it. No distortion of lower symmetry was looked for, except any that an order of spins or orbitals brings, so the crystal may be unstable against one.", "The values with spin–orbit coupling rest on a further run, with no atom moved and the spins started along c. All the others leave it out.", "The hull is built from a list of measured and predicted phases of these elements, in the same method. Most of those were relaxed by a learned potential and then loosely by DFT, which in a few left the potential's cell as it was.", "In our tests the cohesive energies of 22 transition metals missed by 0.4 eV per atom on average, and a compound carries its elements' errors in proportion.", "The states at the Fermi level are averaged over about 0.1 eV.", "The formation energy is relative to ferromagnetic fcc Ni, fcc Ir and hcp Zn.", "Our list of phases has no other structure of this formula, so none was compared.", "The magnetic orders were compared without spin–orbit coupling, which is strong on Ir, and can change which is lowest.", "r²SCAN can give a metal moments that are too large, or that the real one lacks, and can choose the wrong order."], "values": {"formation_energy_eV_per_atom": -0.088, "energy_above_hull_meV_per_atom": 90, "cohesive_energy_eV_per_atom": 4.5, "band_gap_eV": 0.0, "states_at_fermi_level_per_eV_per_atom": 0.69, "unenhanced_sommerfeld_coefficient_mJ_per_K2_per_mol_of_atoms": 1.62, "density_g_per_cm3": 13.7, "volume_Å3_per_atom": 12.78, "magnetic_order": "antiferromagnetic", "kind_of_order_is_decided_in_this_method": true, "net_moment_μB_per_formula_unit": 0.0, "formation_energy_with_spin_orbit_eV_per_atom": -0.097, "band_gap_with_spin_orbit_eV": 0.0, "states_at_fermi_level_with_spin_orbit_per_eV_per_atom": 0.69, "dimensions_of_bonding": 3, "is_polar": true, "nearest_neighbours_Å": {"Ni–Ir": 2.54, "Ni–Zn": 2.56}, "neighbours": {"Ni": "4 Ir at 2.54 Å, 4 Zn at 2.56 Å and 4 Ni at 2.69 Å [cuboctahedron]", "Ir": "4 Ni at 2.54 Å, 4 Zn at 2.68 Å and 4 Ir at 2.69 Å [cuboctahedron]", "Zn": "4 Ni at 2.56 Å, 4 Ir at 2.68 Å and 4 Zn at 2.69 Å [cuboctahedron]"}, "lowest_mixture_of_other_formulas": [{"formula": "NiIrZn2", "space_group": "P4/mmm", "share_of_atoms": 0.667, "formation_energy_eV_per_atom": -0.256, "structure_is_from": "Alexandria"}, {"formula": "NiIr", "space_group": "I4_1/amd", "share_of_atoms": 0.333, "formation_energy_eV_per_atom": -0.021, "structure_is_from": "Alexandria"}], "energy_above_that_mixture_meV_per_atom": 90}, "structure": {"cell": {"a": 2.689, "c": 10.602}, "sites": [["Ni", "2a", 0, 0, 0], ["Ir", "2a", 0, 0, 0.3405], ["Zn", "2a", 0, 0, 0.6618]], "relaxed_in": "r²SCAN", "before_relaxation": {"source": "a calculated one from the Alexandria database", "space_group": "I4mm", "cell": {"a": 2.7, "c": 10.806}, "sites": [["Ni", "2a", 0, 0, 0], ["Ir", "2a", 0, 0, 0.3397], ["Zn", "2a", 0, 0, 0.6612]]}}, "run_times": {"relaxation_and_ground_state": ["The learned potential PET-OMat, first guess at the structure, which DFT may not use (3 atoms): 7 s on 4 vCPUs (AMD EPYC).", "r²SCAN single point, 10 runs: from 7 s (3 atoms, 800 k-points, light settings) to 38 s (6 atoms, 400 k-points, spin-polarised, light settings) on 4 vCPUs (Intel Xeon), summing to 3.2 min.", "r²SCAN single point (6 atoms, 3,200 k-points, spin-polarised): 36 s on 16 vCPUs (Intel Xeon).", "r²SCAN relaxation, 2 runs (3 atoms, 1,125 k-points, spin-polarised, 7 steps): 34 to 37 s each on 4 vCPUs (Intel Xeon).", "r²SCAN relaxation, 3 runs (spin-polarised): from 14 s (3 atoms, 6,561 k-points, 6 steps) to 37 s (3 atoms, 6,400 k-points, 6 steps) on 16 vCPUs, summing to 67 s.", "r²SCAN single point with band energies (6 atoms, 3,200 k-points, bands at 255 k-points, spin-polarised): 40 s on 16 vCPUs (Intel Xeon).", "r²SCAN single point with density of states (6 atoms, 363 k-points, 2,904-point k-mesh for the density of states, spin-polarised): 18 s on 16 vCPUs (Intel Xeon).", "r²SCAN+SOC single point with density of states (6 atoms, 363 k-points, 2,904-point k-mesh for the density of states): 12 s on 16 vCPUs (AMD EPYC).", "Together these used 64 vCPU-minutes."]}}